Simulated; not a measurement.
{"formula": "CoRh6Pt2", "space_group": "C2/m", "property": "magnetic ground state among collinear orders", "method": {"name": "r²SCAN", "program": "dft", "known_error": "On metals of V to Ni other than oxides and halides in our tests, it told rightly whether a magnet has a net moment or is an antiferromagnet in 82 of 96, made strong magnets' net moments 14% too large on average, and gave moments to 13 of 22 that have no magnetic order. Its competing phases and elements may have used any of our builds. Put on one zero, their energies agreed within 0.13 meV per atom in nine of ten, but about one magnetic run in fifty ended in another state."}, "notes": ["The moments are spins alone, and a site's is that within a sphere whose radius is about 0.4 of its atom's shortest bond.", "A label such as Rh1 counts that element's sites, in the structure's order.", "The values with spin–orbit coupling rest on a further run, with no atom moved and the spins started along c. All the others leave it out.", "The polarisation is averaged over about 0.1 eV.", "Moments that are too large can reverse the polarisation's sign, as they do in iron.", "r²SCAN puts the magnetic metals Cr, Fe and Co too low in energy beside many of their compounds, so one that has been made can seem unstable, most of all where that element is among its competing phases.", "In our tests r²SCAN made most magnetic metals' net moments too large, a few by over half. A weak moment can be several times too large, and even a large one may not be real."], "caution": "Some of these results are doubtful; see the notes after them.", "structure": {"cell": {"a": 11.401, "b": 3.827, "c": 6.034, "beta": 108.35}, "sites": [["Co", "2a", 0, 0, 0], ["Rh", "4i", 0.1137, 0, 0.6765], ["Rh", "4i", 0.2216, 0, 0.3277], ["Rh", "4i", 0.336, 0, 0.0019], ["Pt", "4i", 0.4442, 0, 0.6701]], "relaxed_in": "r²SCAN", "starting_structure": "a calculated one from the Alexandria database"}, "values": {"magnetic_order": "ferromagnetic", "kind_of_order_is_decided_in_this_method": false, "net_moment_μB_per_formula_unit": 4.67, "magnetisation_T": 0.44, "site_moments_μB": {"Co": 2.31, "Rh1": 0.34, "Rh2": 0.37, "Rh3": 0.42, "Pt": 0.15}, "spin_polarisation_at_fermi_level_percent": 12, "with_spin_orbit": {"sizes_of_spin_moments_μB": {"Co": 2.3, "Rh": 0.36}, "net_spin_moment_μB_per_formula_unit": 4.59}, "without_it_on_the_same_k_points": {"sizes_of_spin_moments_μB": {"Co": 2.32, "Rh": 0.37}, "net_spin_moment_μB_per_formula_unit": 4.65}, "list_of_orders": [{"order": "parallel spins", "energy_meV_per_magnetic_atom": 0}, {"order": "spins opposed in none of the Co–Co pairs at 3.83 Å, none at 6.01 Å and all at 6.03 Å", "energy_meV_per_magnetic_atom": 3.2}, {"order": "spins opposed in none of the Co–Co pairs at 3.83 Å, half at 6.01 Å and none at 6.03 Å", "energy_meV_per_magnetic_atom": 4.4}, {"order": "spins opposed in none of the Co–Co pairs at 3.83 Å, all at 6.01 Å and none at 6.03 Å", "energy_meV_per_magnetic_atom": 16.7}, {"order": "spins opposed in all of the Co–Co pairs at 3.83 Å, half at 6.01 Å and all at 6.03 Å", "energy_meV_per_magnetic_atom": 56}]}, "ground_state": {"method": "r²SCAN", "program": "dft", "energy_above_hull_meV_per_atom": 28}, "notes_on_the_results": {"notes": ["By their coarse meshes of k-points, the list's energies can be several meV off.", "The magnetic order is undecided, since the lowest states are too close to rank with confidence. One of them has opposed spins and no net moment, and the values are for another.", "This is the lowest state found from nine collinear starts. The list's distances and energies, per Co, are from rougher runs with fewer k-points, on the structure relaxed from parallel spins. With the two compared states relaxed and with the full k-points, the best other state lies 3.0 meV per Co higher. The list leaves out further states, from +21 up."]}}